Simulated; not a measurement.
{"formula": "Rb6SnBr8", "space_group": "R-3", "property": "electric field gradients and quadrupole couplings", "method": {"name": "r²SCAN+rVV10", "program": "dft", "known_error": "In our tests on 74 crystals, 83 quadrupole couplings of various elements lay typically 10% from the measured ones, and within 25% four times in five, though small ones can be far off."}, "notes": ["The gradients are for atoms at rest. Vzz is the tensor's principal value of largest size. A coupling is the size of eQVzz/h, for the isotope's tabulated quadrupole moment Q (Stone, IAEA, INDC(NDS)-0833, 2021). A site's number counts its element's sites in the structure's order.", "Spin–orbit coupling is left out, which can move the gradients at and beside Sn. In our tests it moved some heavy elements' by next to nothing, and Bi's in Bi₂Se₃ by over half.", "The remaining notes are on the crystal's structure and ground state.", "The gap of a halide in r²SCAN+rVV10 is typically 25 to 35% too narrow, by our tests.", "With spin–orbit coupling a gap in r²SCAN+rVV10 is usually too narrow, so it needn't be nearer the real one than the gap without."], "caution": "Some of these results are doubtful; see the notes after them.", "structure": {"cell": {"a": 9.936, "c": 19.944}, "sites": [["Rb", "18f", 0.0158, 0.4034, 0.9206], ["Sn", "3a", 0, 0, 0], ["Br", "6c", 0, 0, 0.3422], ["Br", "18f", 0.0084, 0.2518, 0.0853]], "relaxed_in": "r²SCAN+rVV10", "starting_structure": "a calculated one from the Alexandria database"}, "values": {"sites": {"Rb": {"Vzz_1e21_V_per_m2": 1.53, "asymmetry": 0.97, "isotope": "87Rb", "quadrupole_coupling_size_MHz": 4.95, "highest_NQR_line_MHz": 2.84}, "Sn": {"Vzz_1e21_V_per_m2": 0.68, "asymmetry": 0.0}, "Br1": {"Vzz_1e21_V_per_m2": 1.47, "asymmetry": 0.0, "Vzz_axis": "along c", "isotope": "79Br", "quadrupole_coupling_size_MHz": 11.0, "highest_NQR_line_MHz": 5.49}, "Br2": {"Vzz_1e21_V_per_m2": 13.0, "asymmetry": 0.18, "Vzz_axis": "towards a neighbouring Sn", "isotope": "79Br", "quadrupole_coupling_size_MHz": 97.1, "highest_NQR_line_MHz": 48.8}}}, "ground_state": {"method": "r²SCAN+rVV10", "program": "dft", "energy_above_hull_meV_per_atom": 27, "magnetic_order": "none"}, "notes_on_the_results": {"notes": ["By Löwdin's projections, Br1's p orbital along the axis of Vzz holds 1.94 electrons, and the two across it 1.93 each on average; Br2's p orbital along the axis of Vzz holds 1.78 electrons, and the two across it 1.93 each on average. These counts move charge from anions to cations, so they compare only between sites with like neighbours, and to about 0.03 electron. In our tests an imbalance of under 0.2 electron followed the gradient poorly.", "Where the asymmetry is near 1, Vzz's sign and axis say little."]}, "run_times": {"this_property": ["r²SCAN+rVV10 single point with electric field gradients (15 atoms, 80 k-points): 11 s on 16 vCPUs (Intel Xeon).", "r²SCAN+rVV10 single point (15 atoms, 80 k-points): 5 s on 16 vCPUs (AMD EPYC).", "Together these used 4.3 vCPU-minutes."]}}